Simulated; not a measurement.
{"fragment": "CH3NH2", "formula": "CH5N", "face": "Rh(111)", "about": "Part of a network of reactions for the thermal atomic layer deposition of Rh on itself. The slab was cut from the crystal at rev-vdW-DF2's lattice (a = 3.811 Å), and is 6.6 Å thick, with its lowest 50% of atoms held. In rev-vdW-DF2's tests of this slab with Cl, CO and an adatom, a finer k-mesh than the energies' moved an energy of adsorption by up to 0.01 eV (0.6%), a wider cell (where the site was the same) by 0.04 eV (2.1%), and more held layers by 0.06 eV (3.0%), where the percentages are of those energies' mean size. The clean slab has no moment in rev-vdW-DF2, but r²SCAN+rVV10 has a magnetic state that is 3 meV an atom lower, which isn't used.", "method": "Plane-wave PAW DFT. rev-vdW-DF2 made the structures and vibrations, from starts that learned potentials proposed, and r²SCAN+rVV10, optB88-vdW and RPBE are single points on those structures. optB88-vdW is close kin to rev-vdW-DF2, so their agreement shows little, and RPBE has no dispersion, so it binds large fragments too weakly. A star marks what is adsorbed. Each fragment is alone in its cell on a clean face, where a film that grows is crowded and rough. Energies are electronic, with no zero-point energy unless they say so. The slab is Rh64, with its lowest 32 atoms held, in a cell of 1.01 nm² by 25 Å, with a dipole correction. Its k-mesh is 2×2 shifted for structures and 3×3 shifted for energies, which are extrapolated from a Gaussian smearing of 0.2 eV. Each energy had a search for lower electronic states. rev-vdW-DF2's also tested for a magnet, and the other methods have spin only where it found one. Free molecules and solids were relaxed in rev-vdW-DF2 too, in cells and meshes of their own, and each method has one cutoff for them and the slab. Atoms count as bonded within 1.22 times the sum of their covalent radii plus 0.1 Å, and hollows of different stacking aren't told apart. Wavenumbers are with the slab held still, so by the reduced mass the stretch of a bond to one of its atoms is too low, by up to about half where that atom is much the lighter.", "search": "The learned potential PET-MAD relaxed 40 starts, which were made by docking it at random sites. It then tried 16 changes to the lowest. Another learned potential relaxed 96 more starts. DFT relaxed 2 of the proposed structures.", "known_errors": ["Against 9 binding energies of H, O and small molecules on Ru, Rh and Ir, derived from measurements, the mean absolute error was 0.33 eV (29% of the mean size) in rev-vdW-DF2, 0.49 (43%) in r²SCAN+rVV10, 0.33 (29%) in optB88-vdW and 0.29 (25%) in RPBE. In rev-vdW-DF2, all of them were too strong. RPBE's error is mostly that of NH₃ and two alkanes, which it binds too weakly or not at all. In rev-vdW-DF2, 7 differences between them of over 0.2 eV (0.61 on average) were 25% off, and 100% had the right sign. So rev-vdW-DF2 missed our pass mark (0.2 eV and 25%, with differences under 50% off and 85% right in sign). Trends between faces are barely tested. No measured case had a halogen, a precursor or a large ligand, or was on Mo or a compound.", "A random 75 early fragments were searched again, about three times as hard and from another seed. In rev-vdW-DF2 that found a state over 0.1 eV lower (3% of a mean formation energy) in 6 of them, by at most 0.8 eV. The larger ones among them had had about 50 to 65 starts on PET-MAD, where later ones have 112."], "adsorption_energy_eV": {"reaction": "CH3NH2(g) → CH3NH2*", "rev-vdW-DF2": -1.34, "r²SCAN+rVV10": -1.5, "optB88-vdW": -1.36, "RPBE": -0.59, "range": "0.91 eV, 76% of their mean size (0.16 eV without RPBE)", "signs": "agree"}, "formation_energy_eV": {"reaction": "CH4(g) + NH3(g) → CH3NH2* + H2(g)", "rev-vdW-DF2": -0.3, "r²SCAN+rVV10": -0.35, "optB88-vdW": -0.33, "RPBE": 0.57, "range": "0.92 eV, 237% of their mean size (0.05 eV without RPBE)", "signs": "differ, but only by RPBE's"}, "desorption": {"about": "Whole, by detailed balance with an ideal gas, assuming that every collision sticks with no barrier, on 15 sites a nm². It may react sooner. The adsorbate's atoms vibrate harmonically on a rigid slab, with imaginary modes and those under 50 cm⁻¹ raised to that, which understates the entropy of what is loosely bound.", "°C": [200, 300, 400], "rev-vdW-DF2_zero_point_change_on_adsorbing_eV": 0.08, "free_energy_of_adsorption_at_10_Pa_eV": {"rev-vdW-DF2": [-0.09, 0.15, 0.4], "r²SCAN+rVV10": [-0.25, 0.0, 0.24], "optB88-vdW": [-0.11, 0.14, 0.38], "RPBE": [0.66, 0.91, 1.15]}, "log10_rate_constant_per_s": {"rev-vdW-DF2": [3.2, 5.5, 7.0], "r²SCAN+rVV10": [1.5, 4.1, 5.9], "optB88-vdW": [3.0, 5.3, 6.9], "RPBE": [11.2, 12.1, 12.7], "range": [9.7, 8.0, 6.8], "range_without_RPBE": [1.7, 1.4, 1.1]}}, "in_rev-vdW-DF2": {"bonded": "N to 1 Rh", "bonds_to_the_slab_Å": {"N5–Rh(s)": [2.14]}, "own_bonds_Å": {"C1–H2": 1.1, "C1–H3": 1.1, "C1–H4": 1.1, "C1–N5": 1.48, "N5–H6": 1.03, "N5–H7": 1.03}, "bader_charge_e": 0.19, "bader_charges_e": {"C1": 0.3, "H2": 0.04, "H3": 0.01, "H4": 0.03, "N5": -0.95, "H6": 0.38, "H7": 0.38}, "work_function_eV": {"clean": 5.43, "with_it": 4.39}, "d_band_centre_of_the_bonded_atoms_when_clean_eV": -1.77, "largest_move_of_a_slab_atom_Å": 0.12, "wavenumbers_cm-1": "20i 82 95 207 235 367 573 966 978 997 1164 1281 1393 1430 1435 1569 2925 3002 3020 3322 3387", "structure_Å": "C1 0.00 0.00 3.04; H2 0.11 1.06 2.78; H3 -0.19 -0.10 4.12; H4 0.93 -0.52 2.77; N5 -1.12 -0.57 2.26; H6 -1.25 -1.56 2.48; H7 -2.00 -0.10 2.48; Rh(s) -1.02 -0.53 0.12"}, "run_times": ["a search for a fragment's poses with the learned potential PET-MAD (71 atoms): 203 s on 16 vCPUs (AMD EPYC).", "relaxations with a learned potential, and not DFT (71 atoms): 12 s on one shared H100.", "rev-vdW-DF2 relaxation of a slab, 3 runs (64 to 71 atoms): 27 to 215 s each on 16 vCPUs (AMD EPYC).", "rev-vdW-DF2 single point on a slab, with a search for lower electronic states, 3 runs (64 to 71 atoms): 18 to 408 s each on 16 vCPUs (AMD EPYC).", "r²SCAN+rVV10 single point on a slab, with a search for lower electronic states, 2 runs (64 to 71 atoms): 101 to 241 s each on 16 vCPUs (AMD EPYC).", "optB88-vdW single point on a slab, with a search for lower electronic states, 2 runs (64 to 71 atoms): 40 to 89 s each on 16 vCPUs (AMD EPYC).", "RPBE single point on a slab, with a search for lower electronic states, 2 runs (64 to 71 atoms): 29 to 40 s each on 16 vCPUs (AMD EPYC).", "rev-vdW-DF2 force constants of an adsorbate by finite differences in the DFT code, 2 runs (71 atoms): 375 to 495 s each on 16 vCPUs (AMD EPYC)."]}